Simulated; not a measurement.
{"material": "amorphous SiO₂/largely crystalline HfO₂ with an oxide layer of 75% Mg and 25% Y", "family": "dipole layers between amorphous silica and largely crystalline hafnia", "design": {"dopant": "Mg", "codopant": "Y", "share": 25}, "added_cations_1e14_per_cm2": {"Mg": 5.44, "Y": 1.81}, "method": "Learned potentials made this structure. NEP89 quenched the two films, and PET-MAD relaxed them, and then, with every mass set to 25 u, melted the middle of the stack at 5000 K, held it at 3200 K for 4.5 ps, cooled it to 1400 K in 9 ps and then to 100 K, and relaxed it. r²SCAN at 500 eV (PAW, Γ point, dipole correction) then relaxed it for up to 12 steps, towards 0.12 eV/Å. Atoms tagged 0 stayed where the potentials put them, and those tagged 2 moved as one body. The undoped stacks' and crystalline oxides' values were calculated beforehand in the DFT code, with the same PAW files. A threshold shift is the vacuum step of a blank, which is the same stack with a layer of HfO₂, less this stack's.", "check_against_measurements": "This method missed its check: for six elements, differences between mean shifts were 0.32 V off, where 0.25 was allowed and predicting no change gives 0.44. That supports a large change's direction, and not its size. The other quantities are unchecked. Measured with Y alone, in other stacks: −0.14 V for 0.1 nm of its oxide, and −0.22 V for 0.7 nm (Zheng et al., IEEE Transactions on Electron Devices, 2022).", "limits": "There is no silicon channel, gate metal or fixed charge, and the layer was put at the interface by hand. The potentials have no explicit long-range electrostatics. PET-MAD's energies favour large dipoles more than r²SCAN's do, so it probably exaggerates differences between layers. The slab's free faces can set its gap. The melt's height is fixed by an assumed volume for each oxide, which the added thickness mostly repeats.", "note": "This is one small glass. Its step scatters from glass to glass by 0.6 to 1.2 V, depending on the layer, so only the mean of many is a prediction. A state's shares are as the DFT code divides it among the atoms, and another division would give other shares.", "zero_of_the_shifts": "The blank only adds HfO₂ to HfO₂, which should shift nothing, yet its vacuum step lies 0.26 ± 0.05 V from that of the stack with no layer, for an unknown cause. So the zero of these shifts is unsure by about that much, and those from the blank were mostly more negative than the measured ones.", "threshold_shift_of_all_cells_V": {"mean": -0.3, "standard_error": 0.068, "cells": 128, "mean_from_the_stack_with_no_layer": -0.035}, "r2SCAN": {"vacuum_step_hafnia_less_silica_eV": -1.191, "slab_gap_eV": 3.999, "highest_filled_state_shares": {"O": 0.94, "Si": 0.0, "Hf": 0.01, "Y": 0.03, "Mg": 0.02}, "lowest_empty_state_shares": {"O": 0.41, "Si": 0.0, "Hf": 0.58, "Y": 0.0, "Mg": 0.0}, "threshold_shift_V": -0.753, "largest_force_left_eV_per_angstrom": 0.051, "dopants": {"Mg": {"effective_coordination_number": 4.26, "oxygen_bond_angstrom": 2.011, "share_of_its_oxygens_on_Si": 0.48, "share_of_its_oxygens_on_Hf": 0.57}, "Y": {"effective_coordination_number": 5.12, "oxygen_bond_angstrom": 2.257, "share_of_its_oxygens_on_Si": 0.45, "share_of_its_oxygens_on_Hf": 0.45}}, "Si_O_Si_bridges": 43, "oxygens_on_one_Si": 10, "O_O_bonds": 0}, "structure_from_the_learned_potentials": {"cell_angstrom": [10.5, 10.5, 28.0], "elements": "O O O O O Si Si O Si Si Si Si O O O O O O Si O O O Si O Si Si O Si Si O O O O O O Si O O O O Si O O O O Si Si Si O O O Si Si Si O O O O O O O Si O O O Si O O Si Si O O Hf Hf O Hf Hf O Hf O O O O O Hf O O O O Hf O O Hf Hf Hf Hf Hf O Hf O O Hf Hf O O O O O O O O Hf O O Hf O Hf O O O O O Hf O O Hf O O O O O Hf O O O O Hf O Hf O O O Hf O O Y Mg O O Mg Mg O O Mg O Y O O O Mg Mg", "tags": "11100010101011010011110001001100010111001110101101010011110111000111000021212112221112111112212111112221211122222222222121111112212221112112122211111111111111111", "positions_angstrom": [[7.722, 0.51, 10.045], [1.216, 7.93, 9.442], [7.869, 7.542, 11.907], [3.056, 2.138, 5.146], [9.836, 2.84, 7.439], [6.588, 8.017, 8.396], [6.9, 2.982, 13.317], [6.633, 6.939, 7.191], [2.776, 8.234, 9.181], [5.746, 5.693, 6.703], [5.513, 4.108, 10.985], [9.728, 3.36, 5.884], [9.441, 9.217, 10.305], [4.052, 4.787, 10.844], [7.892, 8.933, 8.241], [2.822, 0.739, 11.134], [4.562, 0.267, 6.313], [6.863, 2.815, 7.379], [6.562, 6.837, 11.302], [3.8, 1.439, 13.46], [7.786, 2.233, 12.092], [5.576, 3.483, 12.479], [1.737, 2.535, 5.98], [1.404, 1.349, 7.056], [3.181, 6.99, 6.559], [0.665, 6.438, 9.761], [0.522, 5.616, 8.388], [4.098, 9.515, 7.18], [9.359, 7.964, 11.365], [4.177, 9.506, 12.694], [2.936, 9.624, 8.332], [5.341, 8.984, 8.069], [10.031, 4.957, 6.01], [0.366, 1.412, 12.159], [1.696, 6.51, 6.158], [1.448, 1.637, 10.971], [3.529, 8.15, 10.597], [2.891, 7.277, 13.194], [3.284, 7.019, 8.194], [5.412, 4.876, 8.065], [4.095, 0.54, 12.182], [0.669, 1.506, 9.539], [6.668, 5.246, 11.006], [1.871, 3.975, 6.748], [2.358, 3.116, 15.154], [6.883, 3.196, 5.784], [2.572, 4.58, 11.442], [1.734, 4.35, 14.368], [3.531, 8.483, 6.057], [7.961, 4.077, 13.782], [0.426, 2.668, 5.024], [3.862, 8.025, 12.174], [5.512, 3.273, 8.179], [0.095, 1.511, 8.011], [9.76, 6.62, 10.516], [5.265, 7.083, 12.304], [1.657, 5.74, 10.833], [10.338, 8.324, 12.588], [6.562, 4.777, 5.654], [5.604, 0.766, 11.563], [7.87, 10.297, 12.772], [8.672, 10.039, 9.124], [9.449, 0.382, 7.914], [4.343, 6.039, 5.979], [8.344, 2.953, 5.176], [7.241, 0.724, 11.592], [5.645, 3.02, 9.778], [6.304, 7.488, 9.863], [0.892, 5.282, 6.85], [4.426, 1.811, 5.937], [4.299, 2.592, 7.36], [5.72, 2.302, 5.089], [7.366, 1.835, 22.546], [0.529, 0.652, 19.042], [2.113, 0.691, 22.966], [0.265, 3.771, 18.734], [3.865, 1.841, 22.546], [0.435, 5.879, 18.237], [9.376, 1.472, 16.483], [2.11, 5.945, 22.974], [0.363, 3.094, 20.967], [9.113, 8.384, 22.915], [3.75, 4.631, 17.374], [0.61, 0.539, 17.005], [1.935, 9.524, 16.674], [5.618, 0.691, 22.969], [4.452, 2.15, 16.952], [0.24, 4.312, 13.817], [3.852, 10.086, 16.924], [5.667, 0.557, 17.622], [9.523, 1.854, 14.584], [0.36, 5.62, 21.159], [3.861, 7.095, 22.543], [2.207, 5.9, 17.33], [9.114, 9.752, 21.437], [4.285, 2.584, 15.006], [7.373, 3.088, 18.774], [7.407, 4.31, 17.025], [10.323, 7.854, 18.91], [5.789, 9.437, 18.812], [9.111, 5.943, 22.976], [0.362, 1.838, 22.546], [5.614, 9.756, 21.44], [7.434, 1.561, 17.252], [5.613, 5.947, 22.973], [8.602, 7.53, 18.077], [1.903, 5.713, 15.316], [2.215, 4.53, 19.283], [7.366, 0.37, 21.148], [5.612, 3.133, 22.92], [9.114, 3.129, 22.929], [2.112, 9.758, 21.437], [2.11, 8.386, 22.909], [0.362, 8.346, 20.956], [7.364, 7.092, 22.546], [0.362, 0.373, 21.151], [9.113, 4.502, 21.454], [7.372, 3.092, 20.967], [5.609, 8.387, 22.915], [0.455, 8.266, 17.14], [3.864, 8.347, 20.957], [1.746, 9.588, 19.166], [3.83, 3.07, 18.801], [10.315, 3.492, 16.793], [1.932, 2.111, 18.86], [4.984, 8.296, 16.96], [2.765, 4.643, 13.078], [7.368, 8.342, 20.959], [3.862, 5.619, 21.16], [5.168, 6.83, 15.611], [3.866, 0.373, 21.153], [5.613, 4.507, 21.451], [2.115, 3.132, 22.921], [9.452, 9.72, 19.351], [8.957, 4.377, 19.389], [6.24, 9.638, 16.105], [0.361, 7.094, 22.543], [5.67, 4.286, 19.111], [5.642, 5.232, 16.91], [9.112, 0.686, 22.967], [5.795, 6.847, 18.089], [7.365, 5.619, 21.159], [2.11, 4.505, 21.45], [3.865, 3.095, 20.964], [9.678, 6.864, 15.057], [9.147, 4.891, 15.452], [0.943, 7.43, 14.081], [5.055, 4.388, 15.006], [5.598, 1.812, 19.188], [9.142, 8.251, 16.272], [7.17, 0.034, 14.651], [3.002, 7.672, 17.254], [6.355, 1.905, 14.416], [9.66, 2.904, 12.963], [1.916, 3.188, 11.039], [10.173, 10.32, 13.65], [1.354, 9.318, 14.804], [8.93, 10.089, 15.566], [9.5, 1.994, 18.696], [7.04, 7.908, 19.099], [4.264, 5.996, 14.053]]}, "structure_after_r2SCAN": {"cell_angstrom": [10.5, 10.5, 28.0], "elements": "O O O O O Si Si O Si Si Si Si O O O O O O Si O O O Si O Si Si O Si Si O O O O O O Si O O O O Si O O O O Si Si Si O O O Si Si Si O O O O O O O Si O O O Si O O Si Si O O Hf Hf O Hf Hf O Hf O O O O O Hf O O O O Hf O O Hf Hf Hf Hf Hf O Hf O O Hf Hf O O O O O O O O Hf O O Hf O Hf O O O O O Hf O O Hf O O O O O Hf O O O O Hf O Hf O O O Hf O O Y Mg O O Mg Mg O O Mg O Y O O O Mg Mg", "tags": "11100010101011010011110001001100010111001110101101010011110111000111000021212112221112111112212111112221211122222222222121111112212221112112122211111111111111111", "positions_angstrom": [[7.638, 0.571, 9.918], [1.196, 7.95, 9.422], [7.854, 7.533, 11.928], [3.056, 2.138, 5.146], [9.836, 2.84, 7.439], [6.588, 8.017, 8.396], [6.811, 3.019, 13.201], [6.633, 6.939, 7.191], [2.76, 8.236, 9.166], [5.746, 5.693, 6.703], [5.449, 4.17, 10.926], [9.728, 3.36, 5.884], [9.373, 9.291, 10.309], [4.021, 4.907, 10.746], [7.892, 8.933, 8.241], [2.758, 0.677, 11.034], [4.562, 0.267, 6.313], [6.863, 2.815, 7.379], [6.55, 6.844, 11.298], [3.688, 1.465, 13.319], [7.665, 2.283, 11.947], [5.459, 3.526, 12.408], [1.737, 2.535, 5.98], [1.404, 1.349, 7.056], [3.181, 6.99, 6.559], [0.613, 6.471, 9.737], [0.522, 5.616, 8.388], [4.098, 9.515, 7.18], [9.306, 7.999, 11.318], [4.167, 9.524, 12.659], [2.936, 9.624, 8.332], [5.341, 8.984, 8.069], [10.031, 4.957, 6.01], [0.356, 1.522, 12.084], [1.696, 6.51, 6.158], [1.459, 1.672, 10.916], [3.528, 8.161, 10.565], [2.845, 7.296, 13.12], [3.284, 7.019, 8.194], [5.412, 4.876, 8.065], [4.03, 0.534, 12.084], [0.643, 1.53, 9.52], [6.646, 5.26, 10.97], [1.871, 3.975, 6.748], [2.244, 3.142, 15.0], [6.883, 3.196, 5.784], [2.554, 4.616, 11.351], [1.634, 4.386, 14.223], [3.531, 8.483, 6.057], [7.867, 4.132, 13.623], [0.426, 2.668, 5.024], [3.845, 8.046, 12.139], [5.512, 3.273, 8.179], [0.095, 1.511, 8.011], [9.672, 6.684, 10.409], [5.243, 7.1, 12.276], [1.546, 5.743, 10.835], [10.33, 8.366, 12.485], [6.562, 4.777, 5.654], [5.507, 0.78, 11.422], [7.784, 10.33, 12.604], [8.632, 10.074, 9.094], [9.449, 0.382, 7.914], [4.343, 6.039, 5.979], [8.344, 2.953, 5.176], [7.139, 0.771, 11.458], [5.598, 3.034, 9.772], [6.316, 7.518, 9.869], [0.892, 5.282, 6.85], [4.426, 1.811, 5.937], [4.299, 2.592, 7.36], [5.72, 2.302, 5.089], [7.253, 1.938, 22.285], [0.407, 0.762, 18.793], [2.0, 0.794, 22.704], [0.149, 3.872, 18.486], [3.752, 1.945, 22.284], [0.31, 5.97, 17.968], [9.252, 1.544, 16.254], [1.997, 6.048, 22.712], [0.25, 3.198, 20.706], [9.0, 8.488, 22.654], [3.657, 4.704, 17.152], [0.501, 0.644, 16.77], [1.843, 9.619, 16.487], [5.505, 0.794, 22.708], [4.332, 2.205, 16.748], [0.166, 4.378, 13.608], [3.768, 10.173, 16.695], [5.563, 0.624, 17.419], [9.408, 1.923, 14.368], [0.248, 5.723, 20.898], [3.748, 7.198, 22.282], [2.125, 5.973, 17.16], [9.001, 9.856, 21.175], [4.185, 2.659, 14.824], [7.286, 3.153, 18.534], [7.334, 4.391, 16.808], [10.191, 7.926, 18.663], [5.652, 9.542, 18.653], [8.998, 6.046, 22.715], [0.249, 1.941, 22.285], [5.501, 9.859, 21.179], [7.324, 1.627, 17.033], [5.5, 6.05, 22.711], [8.473, 7.601, 17.837], [1.773, 5.743, 15.166], [2.1, 4.653, 19.025], [7.252, 0.473, 20.887], [5.499, 3.236, 22.659], [9.001, 3.233, 22.667], [1.999, 9.862, 21.176], [1.997, 8.489, 22.648], [0.249, 8.449, 20.695], [7.251, 7.195, 22.284], [0.249, 0.476, 20.889], [9.0, 4.605, 21.192], [7.259, 3.196, 20.706], [5.496, 8.49, 22.654], [0.316, 8.397, 16.923], [3.751, 8.45, 20.696], [1.647, 9.717, 18.914], [3.719, 3.138, 18.559], [10.214, 3.557, 16.557], [1.808, 2.228, 18.624], [4.864, 8.361, 16.764], [2.737, 4.658, 12.982], [7.255, 8.445, 20.698], [3.749, 5.722, 20.899], [5.094, 6.896, 15.443], [3.753, 0.476, 20.892], [5.5, 4.61, 21.19], [2.002, 3.235, 22.659], [9.334, 9.816, 19.09], [8.85, 4.477, 19.138], [6.177, 9.668, 15.95], [0.248, 7.197, 22.281], [5.57, 4.377, 18.852], [5.567, 5.309, 16.774], [8.999, 0.789, 22.705], [5.66, 6.947, 17.928], [7.252, 5.722, 20.898], [1.997, 4.608, 21.188], [3.752, 3.198, 20.702], [9.594, 6.946, 14.864], [9.067, 4.983, 15.262], [0.888, 7.486, 13.968], [5.007, 4.433, 14.87], [5.493, 1.906, 18.963], [9.01, 8.334, 16.043], [7.062, 0.043, 14.463], [2.87, 7.762, 17.006], [6.261, 1.923, 14.27], [9.565, 2.984, 12.779], [2.027, 3.187, 10.901], [10.133, 10.399, 13.494], [1.294, 9.401, 14.616], [8.833, 10.165, 15.356], [9.368, 2.095, 18.462], [6.932, 8.036, 18.858], [4.215, 6.006, 13.928]]}, "run_times": ["melt and quench of 2 cells with the learned potential PET-MAD, 64 runs (161 atoms): 2,203 to 5,291 s each on 4 vCPUs (AMD EPYC, Intel Xeon).", "r²SCAN relaxation, 128 runs (161 atoms): 107 to 1,640 s each on 16 vCPUs (AMD EPYC, Intel Xeon).", "HSE06 single point, 4 runs (161 atoms): 355 to 599 s each on 16 vCPUs (AMD EPYC)."]}